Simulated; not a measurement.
{"formula": "ZrV3O9", "space_group": "Cc", "property": "phonon spectrum", "method": {"name": "harmonic phonons by finite displacements in r²SCAN+U", "program": "The DFT code for the forces and phonopy 4.13 for the interpolation, with our own scripts for the force constants and sums", "known_error": "In our tests of r²SCAN on magnetic insulators, mostly with a U, the highest optical frequency at Γ, without any longitudinal shift, was typically 1% from the measured one and at worst 35% (17 crystals), and the entropy, which lacks the spins' part, up to 22% too low (4)."}, "notes": ["The force constants are from frozen waves at 6 distinct wavevectors, on a superlattice that is at least 14 Å across.", "The LO–TO splitting is from Born charges and ε∞ found by perturbation theory with PBEsol+U, on the crystal as relaxed in PBEsol+U, with a U of 2.4 eV on V, so the longitudinal modes and the highest frequency are less sure than the rest.", "The sums over the modes are given whether or not the crystal survives to each temperature, and leave out anharmonicity, thermal expansion and the spins' part.", "An instability between the calculated wavevectors could be missed, as could a weak one to a uniform strain.", "The Debye temperature is that of a Debye spectrum with the same mean frequency, and can lie far from the usual one, which rests on the sound waves.", "Wavevectors q are in the reciprocal axes of the conventional cell.", "The remaining notes are on the crystal's structure and ground state.", "r²SCAN+U can choose the wrong magnetic order, or give one to a crystal that really has none.", "A U can give moments to a compound with one d electron that really has none, as it does the metal SrVO₃, and VO₂, whose ions really pair."], "caution": "Some of these results are doubtful; see the notes after them.", "structure": {"cell": {"a": 14.614, "b": 7.177, "c": 10.494, "beta": 126.59}, "sites": [["Zr", "4a", 0, 0.2435, 0], ["V", "4a", 0.129, 0.4064, 0.8186], ["V", "4a", 0.2542, 0.0427, 0.7554], ["V", "4a", 0.3637, 0.3983, 0.6741], ["O", "4a", 0.0266, 0.3528, 0.8423], ["O", "4a", 0.0914, 0.4563, 0.1613], ["O", "4a", 0.145, 0.0805, 0.1013], ["O", "4a", 0.2009, 0.1934, 0.822], ["O", "4a", 0.2461, 0.4896, 0.5034], ["O", "4a", 0.3241, 0.1718, 0.6957], ["O", "4a", 0.3489, 0.1059, 0.3998], ["O", "4a", 0.4028, 0.4698, 0.3316], ["O", "4a", 0.4698, 0.3779, 0.655]], "relaxed_in": "r²SCAN+U (U = 1 eV on V)", "starting_structure": "a calculated one from the Alexandria database"}, "values": {"has_imaginary_modes": false, "highest_frequency_cm-1": 1020, "optical_frequencies_at_gamma_cm-1": [50, 60, 66, 72, 78, 81, 94, 112, 113, 121, 130, 143, 144, 146, 155, 167, 169, 175, 192, 195, 199, 209, 222, 223, 227, 231, 240, 248, 251, 260, 269, 279, 283, 288, 301, 304, 307, 310, 320, 322, 329, 342, 347, 356, 360, 364, 368, 368, 370, 380, 424, 446, 451, 463, 470, 536, 551, 722, 725, 746, 748, 758, 773, 789, 792, 792, 808, 815, 820, 821, 901, 909, 941, 993, 1018], "frequencies_at_zone_boundary_cm-1": {"q = (1/2, 1/2, 1/2)": [24, 49, 52, 58, 64, 66, 67, 78, 87, 92, 104, 107, 121, 123, 138, 149, 152, 162, 165, 178, 184, 190, 200, 203, 204, 213, 219, 227, 234, 237, 240, 246, 260, 264, 272, 284, 290, 299, 309, 311, 319, 325, 329, 337, 341, 348, 350, 364, 367, 370, 375, 383, 388, 415, 447, 454, 468, 471, 543, 551, 724, 727, 751, 755, 768, 778, 790, 794, 802, 808, 815, 824, 904, 906, 943, 946, 1006, 1007], "q = (1, 0, 0)": [32, 52, 56, 61, 66, 71, 76, 79, 92, 94, 109, 114, 125, 131, 140, 143, 152, 159, 165, 168, 184, 191, 198, 208, 210, 216, 216, 226, 226, 232, 235, 250, 259, 266, 271, 284, 290, 298, 309, 309, 319, 324, 326, 328, 338, 351, 356, 369, 371, 380, 380, 392, 403, 414, 444, 451, 463, 473, 537, 548, 733, 735, 748, 748, 761, 777, 791, 794, 798, 814, 822, 831, 900, 906, 945, 947, 999, 1018], "q = (1/2, 1/2, 0)": [34, 39, 51, 54, 57, 65, 70, 90, 96, 98, 107, 116, 119, 125, 130, 138, 146, 159, 172, 183, 189, 195, 199, 204, 207, 212, 220, 226, 232, 235, 243, 250, 254, 269, 271, 279, 293, 294, 306, 316, 320, 322, 329, 338, 341, 345, 352, 364, 372, 375, 377, 380, 389, 414, 444, 457, 465, 472, 543, 547, 725, 729, 752, 755, 764, 780, 789, 793, 801, 812, 817, 821, 902, 906, 941, 950, 1006, 1008], "q = (1, 0, 1/2)": [41, 41, 61, 61, 70, 70, 81, 81, 96, 96, 115, 115, 120, 120, 136, 136, 142, 142, 176, 176, 191, 191, 205, 205, 209, 209, 214, 214, 236, 236, 250, 250, 263, 263, 277, 277, 295, 295, 303, 303, 317, 317, 335, 335, 346, 346, 362, 362, 368, 368, 391, 391, 408, 408, 445, 445, 469, 469, 541, 541, 736, 736, 748, 748, 775, 775, 792, 792, 802, 802, 826, 826, 903, 903, 950, 950, 1009, 1009], "q = (0, 0, 1/2)": [41, 41, 49, 49, 60, 60, 70, 70, 91, 91, 109, 109, 130, 130, 139, 139, 155, 155, 184, 184, 191, 191, 201, 201, 212, 212, 222, 222, 229, 229, 246, 246, 264, 264, 290, 290, 293, 293, 308, 308, 319, 319, 327, 327, 345, 345, 363, 363, 368, 368, 374, 374, 405, 405, 450, 450, 465, 465, 545, 545, 725, 725, 749, 749, 767, 767, 791, 791, 809, 809, 820, 820, 902, 902, 949, 949, 1009, 1009]}, "dispersion_cm-1": {"(ζ, 0, 0)": {"ζ = 0": [0, 0, 0, 51, 60, 67, 72, 78, 81, 97, 112, 114, 121, 130, 143, 144, 146, 156, 167, 169, 175, 193, 199, 201, 210, 223, 226, 227, 232, 240, 248, 252, 269, 276, 283, 287, 299, 301, 307, 309, 310, 320, 322, 330, 343, 347, 356, 364, 367, 369, 369, 379, 397, 424, 446, 451, 463, 471, 540, 551, 725, 733, 746, 751, 762, 773, 791, 792, 808, 815, 817, 820, 901, 909, 941, 950, 993, 1018], "ζ = 1/2*": [33, 36, 45, 46, 53, 74, 81, 84, 93, 94, 112, 112, 120, 123, 133, 137, 150, 154, 169, 181, 185, 189, 194, 202, 214, 217, 220, 226, 230, 235, 242, 247, 262, 272, 283, 285, 296, 296, 307, 310, 316, 320, 325, 329, 344, 347, 353, 365, 368, 374, 378, 385, 398, 418, 448, 450, 462, 471, 538, 550, 728, 734, 748, 750, 761, 775, 792, 793, 803, 814, 818, 825, 901, 908, 944, 947, 998, 1020], "ζ = 1": [32, 52, 56, 61, 66, 71, 76, 79, 92, 94, 109, 114, 125, 131, 140, 143, 152, 159, 165, 168, 184, 191, 198, 208, 210, 216, 216, 226, 226, 232, 235, 250, 259, 266, 271, 284, 290, 298, 309, 309, 319, 324, 326, 328, 338, 351, 356, 369, 371, 380, 380, 392, 403, 414, 444, 451, 463, 473, 537, 548, 733, 735, 748, 748, 761, 777, 791, 794, 798, 814, 822, 831, 900, 906, 945, 947, 999, 1018]}, "(0, ζ, 0)": {"ζ = 0": [0, 0, 0, 50, 60, 67, 72, 78, 83, 94, 112, 113, 122, 130, 143, 144, 146, 155, 167, 169, 175, 192, 195, 203, 209, 222, 223, 231, 240, 248, 251, 252, 260, 271, 279, 283, 288, 304, 305, 307, 319, 320, 325, 329, 342, 348, 358, 360, 365, 368, 370, 380, 391, 425, 451, 457, 470, 474, 536, 554, 722, 729, 748, 758, 767, 782, 789, 792, 799, 815, 815, 821, 900, 909, 941, 959, 993, 1018], "ζ = 1/2*": [21, 44, 48, 51, 62, 66, 76, 85, 88, 96, 102, 110, 118, 125, 138, 146, 149, 164, 167, 174, 187, 191, 200, 204, 207, 217, 222, 227, 230, 237, 241, 248, 254, 268, 275, 281, 289, 296, 307, 315, 321, 322, 329, 336, 342, 348, 351, 356, 370, 375, 379, 381, 402, 405, 447, 457, 465, 472, 542, 547, 723, 728, 753, 755, 764, 779, 791, 793, 798, 811, 817, 822, 903, 907, 943, 948, 1006, 1008], "ζ = 1": [32, 52, 56, 61, 66, 71, 76, 79, 92, 94, 109, 114, 125, 131, 140, 143, 152, 159, 165, 168, 184, 191, 198, 208, 210, 216, 216, 226, 226, 232, 235, 250, 259, 266, 271, 284, 290, 298, 309, 309, 319, 324, 326, 328, 338, 351, 356, 369, 371, 380, 380, 392, 403, 414, 444, 451, 463, 473, 537, 548, 733, 735, 748, 748, 761, 777, 791, 794, 798, 814, 822, 831, 900, 906, 945, 947, 999, 1018]}, "(0, 0, ζ)": {"ζ = 0": [0, 0, 0, 51, 60, 67, 72, 78, 81, 96, 112, 118, 121, 131, 144, 145, 147, 155, 167, 169, 175, 193, 199, 205, 212, 223, 225, 227, 235, 240, 248, 251, 269, 275, 283, 285, 288, 301, 304, 307, 310, 320, 322, 333, 343, 347, 356, 362, 364, 368, 369, 379, 393, 424, 446, 452, 463, 470, 539, 551, 722, 725, 746, 757, 763, 773, 790, 792, 808, 808, 818, 820, 901, 903, 941, 958, 993, 1018], "ζ = 1/4*": [20, 31, 41, 44, 58, 70, 73, 76, 85, 87, 108, 110, 128, 138, 140, 140, 149, 156, 173, 177, 186, 191, 198, 204, 213, 217, 225, 225, 231, 237, 245, 254, 263, 268, 287, 288, 289, 299, 306, 309, 313, 320, 323, 333, 343, 347, 356, 364, 366, 369, 371, 377, 396, 417, 448, 452, 463, 468, 541, 550, 723, 726, 747, 754, 764, 771, 790, 791, 809, 809, 819, 821, 901, 903, 943, 956, 998, 1016], "ζ = 1/2": [41, 41, 49, 49, 60, 60, 70, 70, 91, 91, 109, 109, 130, 130, 139, 139, 155, 155, 184, 184, 191, 191, 201, 201, 212, 212, 222, 222, 229, 229, 246, 246, 264, 264, 290, 290, 293, 293, 308, 308, 319, 319, 327, 327, 345, 345, 363, 363, 368, 368, 374, 374, 405, 405, 450, 450, 465, 465, 545, 545, 725, 725, 749, 749, 767, 767, 791, 791, 809, 809, 820, 820, 902, 902, 949, 949, 1009, 1009]}}, "density_of_states": {"bin_width_cm-1": 100, "percent_of_modes": [12, 17, 19, 19, 7, 3, 0, 11, 5, 5, 2]}, "mean_frequency_cm-1": 384, "mean_frequency_by_element_cm-1": {"Zr": 193, "V": 397, "O": 400}, "debye_temperature_of_the_mean_frequency_K": 736, "widest_gap_cm-1": 167, "branch_groups": [{"branches": 54, "range_cm-1": [0, 425], "kinetic_energy_percent": {"O": 70, "V": 19, "Zr": 11}}, {"branches": 4, "range_cm-1": [443, 474], "kinetic_energy_percent": {"V": 57, "O": 41}}, {"branches": 2, "range_cm-1": [536, 554], "kinetic_energy_percent": {"V": 58, "O": 42}}, {"branches": 12, "range_cm-1": [721, 831], "kinetic_energy_percent": {"O": 72, "V": 28}}, {"branches": 2, "range_cm-1": [900, 909], "kinetic_energy_percent": {"O": 93}}, {"branches": 2, "range_cm-1": [938, 964], "kinetic_energy_percent": {"O": 86, "V": 13}}, {"branches": 2, "range_cm-1": [993, 1020], "kinetic_energy_percent": {"O": 81, "V": 19}}], "zero_point_energy_meV_per_atom": 71.4, "vibrational_free_energy_meV_per_atom": {"50 K": 71, "100 K": 69, "200 K": 58, "298 K": 39, "600 K": -52, "1000 K": -228}, "vibrational_entropy_J_per_K_mol_atoms": {"50 K": 2.4, "100 K": 6.5, "200 K": 14.7, "298 K": 21.4, "600 K": 35.9, "1000 K": 47.9}, "isochoric_heat_capacity_J_per_K_mol_atoms": {"50 K": 3.8, "100 K": 8.6, "200 K": 15.0, "298 K": 18.4, "600 K": 22.6, "1000 K": 24.0}, "isochoric_specific_heat_at_298_K_J_per_g_K": 0.617, "mean_on_site_force_constant_N_per_m": {"Zr": 283, "V": 694, "O": 227}, "rms_displacement_along_one_axis_at_298_K_Å": null, "rms_displacement_along_one_axis_at_0_K_Å": null, "rms_displacement_by_axis_at_298_K_Å": null}, "ground_state": {"method": "r²SCAN+U", "program": "dft", "energy_above_hull_meV_per_atom": 50, "magnetic_order": "ferromagnetic", "kind_of_order_is_decided_in_this_method": false}, "notes_on_the_results": {"notes": ["No mode is imaginary at the wavevectors that were calculated. Between them the interpolation dips to 20i cm⁻¹ in a few modes, which is probably its own error. Calculated directly at q = (0, 2/3, 0), where it gave 14i, the lowest mode is 19 cm⁻¹. The interpolation dips at q = (1/5, 1/5, 1/5) and q = (1/8, 1/8, −1/8) too, where there is no direct result.", "The optical frequencies at Γ are without the shift of the longitudinal modes, which takes none above the highest.", "The zone's boundary is listed only where a wave doubles the cell. The softest mode there has 51% of its kinetic energy on O, 26% on Zr and 23% on V. O moves furthest.", "The displacements are unsettled and may be far off, and the sums at 50 to 200 K are less sure than the rest, since they rest on the longest waves, which the interpolation makes too soft.", "The forces are those of its calculated ferromagnetic order at 0 K.", "The dispersion's lines are in the reciprocal axes of the conventional cell, and run from Γ up to the wave that doubles the primitive cell. A point with * is interpolated, which is least sure for the lowest branches, and can make a real mode imaginary. At ζ = 0 the longitudinal modes have their shift for that direction. Here the interpolation may well make the lowest modes too soft.", "The remaining notes are on the crystal's structure and ground state.", "The magnetic order is undecided, since the lowest states are too close to rank with confidence."]}, "run_times": {"this_property": ["r²SCAN+U single point, 431 runs (spin-polarised): from 61 s (26 atoms, 128 k-points) to 8.2 min (78 atoms, 40 k-points) on 16 vCPUs, summing to 22 h.", "PBEsol+U single point, 2 runs (26 atoms, 24 k-points, spin-polarised): 34 to 36 s each on 4 vCPUs (AMD EPYC).", "PBEsol+U single point, 2 runs (26 atoms, spin-polarised): 41 s (96 k-points) and 80 s (128 k-points) on 16 vCPUs (AMD EPYC).", "PBEsol+U search for the lowest filling of the orbitals (26 atoms, 2×2×2 k-mesh, spin-polarised, light settings): 4.0 min on 4 vCPUs (AMD EPYC).", "PBEsol+U relaxation (26 atoms, 45 k-points, spin-polarised, 9 steps): 68 s on 16 vCPUs (AMD EPYC).", "PBEsol+U single point with band energies, 2 runs (26 atoms, 96 k-points, spin-polarised): 35 s (bands at 10 k-points) and 91 s (bands at 103 k-points) on 16 vCPUs (AMD EPYC).", "PBEsol+U DFPT permittivity and Born charges with their ground state (26 atoms, 96 k-points, further k-points of its own for the field's response, spin-polarised): 3.4 min on 16 vCPUs (AMD EPYC).", "phonopy, phonon spectrum and thermal properties from given force constants (26 atoms): 13 s on 4 vCPUs (AMD EPYC).", "phonopy, phonon density of states from given force constants (26 atoms): 6 s on 4 vCPUs (AMD EPYC).", "phonopy, phonon dispersion from given force constants (26 atoms): 2 s on 4 vCPUs (AMD EPYC).", "Together these used 357 vCPU-hours."]}}